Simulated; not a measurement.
{"formula": "Ta3MoCo2", "space_group": "Fmm2", "property": "plasma frequency and Fermi velocity", "method": {"name": "r²SCAN", "program": "The DFT code and BoltzTraP2 26.3.1", "known_error": "In our tests on 28 metals, its plasma frequencies missed the measured ones by 13% in the median and were mostly too high, most of all in the magnets Fe and FeSn, at 1.7 and 2.6 times the measured."}, "notes": ["BoltzTraP2 interpolated the bands from 2744 irreducible k-points. The sums over the Fermi surface are at 300 K, without spin–orbit coupling. The plasma frequency is Drude's, unscreened. All electrons are taken to have one mean free path λ, which isn't calculated. Correlations that make electrons heavier are left out.", "The remaining notes are on the crystal's structure and ground state.", "r²SCAN puts the magnetic metals Cr, Fe and Co too low in energy beside many of their compounds, so one that has been made can seem unstable, most of all where that element is among its competing phases."], "structure": {"cell": {"a": 4.91, "b": 8.639, "c": 8.449}, "sites": [["Ta", "4a", 0, 0, 0], ["Ta", "8c", 0, 0.1611, 0.3416], ["Mo", "4a", 0, 0, 0.6804], ["Co", "8b", 0.25, 0.25, 0.0915]], "relaxed_in": "r²SCAN", "starting_structure": "a calculated one from the Materials Project"}, "values": {"plasma_frequency_eV": 3.2, "rms_fermi_velocity_1e5_m_per_s": 2.71, "resistivity_times_mean_free_path_1e-16_ohm_m2": 14.0, "lowest_plasma_frequency_eV": 3.04, "highest_plasma_frequency_eV": 3.36, "resistivity_times_mean_free_path_along_best_axis_1e-16_ohm_m2": 12.8, "resistivity_times_mean_free_path_along_worst_axis_1e-16_ohm_m2": 15.7}, "ground_state": {"method": "r²SCAN", "program": "dft", "energy_above_hull_meV_per_atom": 85, "magnetic_order": "none"}, "notes_on_the_results": {"notes": ["The plasma frequency is 3.36 eV along c, 3.19 along a and 3.04 along b, with a root mean square of 3.20. On their own k-mesh, these sums have 0.80 states per eV and atom at the Fermi level.", "The resistivity times λ is 12.8 × 10⁻¹⁶ Ω m² along c, 14.0 along a and 15.7 along b, with a harmonic mean of 14.0."]}, "run_times": {"this_property": ["r²SCAN single point with band energies, 4 runs (6 atoms, 8×8×8 k-mesh): from 23 s (bands at 160 k-points) to 41 s (bands at 320 k-points) on 4 vCPUs (AMD EPYC), summing to 2.3 min.", "r²SCAN single point with band energies, 4 runs (6 atoms, 8×8×8 k-mesh): from 13 s (bands at 365 k-points) to 20 s (bands at 1,372 k-points) on 16 vCPUs (AMD EPYC), summing to 66 s.", "BoltzTraP2, band interpolation and Boltzmann transport, 4 runs (6 atoms, 5 bands): from 5 s (160 irreducible k-points) to 64 s (2,744 irreducible k-points) on 4 vCPUs (AMD EPYC), summing to 84 s.", "Together these used 32 vCPU-minutes."]}}